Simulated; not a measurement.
{"formula": "RbIn5S8", "space_group": "C2/m", "property": "point defect", "of": {"defect": "In vacancy", "site": ["In", "4i", 0.1484, 0, 0.4224]}, "method": {"name": "HSE06 supercell at one k-point, with the atoms held where r²SCAN left them after a search in PBEsol, and corrected for its size", "program": "VASP 6.6.1, with our DFT code for the band gap and the permittivities, and pydefect 0.10.1 for the correction"}, "notes": ["At a charge of −1 or above, the vacancy's holes can bond the anions around it in many ways. So further starting structures brought those anions together, or moved one towards the empty site. The most promising new structures, if any, were also relaxed in r²SCAN, and count where it finds them clearly lower. A still lower one isn't ruled out.", "The remaining notes are on the crystal's structure and ground state.", "The gap in r²SCAN is typically 20 to 30% too narrow, by our tests."], "caution": "Some of these results are doubtful; see the notes after them.", "values": {"host_band_gap_eV": 2.33, "stable_charges": [3, 1, -3], "further_charges_may_be_stable": true, "transition_levels": [{"charges": "+3/+1", "above_valence_band_eV": 0.92, "below_conduction_band_eV": 1.42}, {"charges": "+1/-3", "above_valence_band_eV": 1.51, "below_conduction_band_eV": 0.82}]}, "structure": {"cell": {"a": 19.122, "b": 3.883, "c": 9.346, "beta": 103.11}, "sites": [["Rb", "2a", 0, 0, 0], ["In", "2d", 0, 0.5, 0.5], ["In", "4i", 0.1484, 0, 0.4224], ["In", "4i", 0.2111, 0, 0.8389], ["S", "4i", 0.0837, 0, 0.6313], ["S", "4i", 0.2634, 0, 0.3469], ["S", "4i", 0.3345, 0, 0.0209], ["S", "4i", 0.4264, 0, 0.705]], "relaxed_in": "r²SCAN", "starting_structure": "a calculated one from the Materials Project"}, "ground_state": {"method": "r²SCAN", "program": "our DFT code", "energy_above_hull_meV_per_atom": 0, "magnetic_order": "none"}, "notes_on_the_results": {"notes": ["Charges from +3 to −3 were calculated, in a supercell of 56 atoms whose images lie 11.2 Å apart. There, at one mean-value k-point, away from Γ, VASP relaxed 55 defect structures with PBEsol, and then, with r²SCAN, the best at each charge that the defect held. A relaxation stops, often at its first step in the second functional, once it is predicted to gain under 4 meV more in the first or 8 meV in the second, and that gain is counted. One that runs out of steps may have up to 50 meV left. The size correction (after Kumagai and Oba) uses a static permittivity of 16 to 29 by axis. Of three sites it is on the one that is lowest at a charge of −3, by 0.14 and 0.18 eV in PBEsol. Its other charges were started only there, and on another site its levels may differ.", "VASP then ran HSE06 on seven of the defect's structures and on the perfect cell, with the atoms held. Those are the states that were stable in r²SCAN or might become so, and the hybrid hasn't tested any other charge. The valence-band top is the perfect cell's highest level, moved by r²SCAN's step from its k-point to the true top, and the gap of 2.3 eV is HSE06's by our DFT code.", "As the Fermi level rises through the gap, the defect's charge goes from +3 to +1, then −3. (+3/+1) lies 0.92 eV above the valence-band top and 1.42 eV below the conduction-band bottom. It takes more than one electron at once (negative U), and there the charge +2 lies 0.14 eV higher. (+1/−3) lies 1.51 eV above the valence-band top and 0.82 eV below the conduction-band bottom. It takes more than one electron at once (negative U), and there the charge 0 lies 0.66 eV higher, −1 lies 0.05 eV higher and −2 lies 0.58 eV higher.", "Counting from the valence-band top, the study from r²SCAN's energies, in the same gap, has (+3/+1) at 0.81 eV; (+1/−3) at 1.44 eV.", "At a charge of −3, its 4 nearest S (at first 2.46 to 2.54 Å away) move by up to 0.4 Å outwards. At a charge of +1, one S atom nearby moves 2.4 Å, into the empty site, and then has 2 S at 2.08 Å. At a charge of +3, one S atom nearby moves 2.9 Å, into the empty site, and then has 3 S at 2.07 Å.", "At a charge of +3 it has in effect become S on In's site beside a vacancy of S. No barrier to that change was calculated, so a plain vacancy may persist, with other levels. Only the nearest neighbours are listed, so longer bonds may be left out."], "on_the_method": {"known_error": "This sort of defect wasn't checked systematically, but donors' levels deeper than 0.1 eV were 0.3 eV from measured ones on average, and anion vacancies' 0.5 eV."}}, "run_times": {"this_property": ["Our DFT code, r²SCAN single point (14 atoms, 24 k-points): 11 s on 4 vCPUs (Intel Xeon).", "Our DFT code, HSE06 single point with band energies (14 atoms, 36 k-points, bands at 3 k-points): 2.3 min on 16 vCPUs (Intel Xeon).", "Our DFT code, r²SCAN single point with band energies (14 atoms, 60 k-points, bands at 4 k-points): 16 s on 4 vCPUs (Intel Xeon).", "Our DFT code, r²SCAN DFPT Γ-point phonons, permittivity and Born charges with their ground state (14 atoms, 60 k-points, further k-points of its own for the field's response): 54 s on 16 vCPUs (AMD EPYC).", "Our DFT code, r²SCAN DFPT Γ-point phonons with their ground state (14 atoms, 192 k-points): 65 s on 16 vCPUs (AMD EPYC).", "pydefect, finite-size charge corrections, 68 runs: 1 to 4 s each on 4 vCPUs, summing to 2.3 min.", "Its runs, timed or not, include those on the perfect crystal, and the semilocal search for the defect's structures."]}}